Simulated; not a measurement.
{"formula": "Rb2CaHf3O8", "space_group": "R3m", "property": "relaxed structure and formation energy", "method": {"name": "r²SCAN", "program": "dft", "known_error": "On oxides and halides in our tests, it missed measured formation enthalpies by 0.07 eV per atom and volumes by 1% on average. Its competing phases and elements may have used any of our builds. Put on one zero, their energies agreed within 0.13 meV per atom in nine of ten, but about one magnetic run in fifty ended in another state."}, "notes": ["A learned potential took the relaxation's first steps, and DFT finished it. No distortion of lower symmetry was looked for, except any that an order of spins or orbitals brings, so the crystal may be unstable against one.", "The values with spin–orbit coupling rest on a further run, with no atom moved. All the others leave it out.", "The hull is built from a list of measured and predicted phases of these elements, in the same method. Most of those were relaxed by a learned potential and then loosely by DFT, which in a few left the potential's cell as it was.", "In our tests the cohesive energies of 22 transition metals missed by 0.4 eV per atom on average, and a compound carries its elements' errors in proportion.", "A label such as Rb1 counts that element's sites, in the structure's order.", "The formation energy is relative to bcc Rb, fcc Ca, hcp Hf and O₂ molecules.", "Our list of phases has no other structure of this formula, so none was compared.", "The gap in r²SCAN is typically 20 to 30% too narrow, by our tests."], "values": {"formation_energy_eV_per_atom": -3.221, "energy_above_hull_meV_per_atom": 66, "cohesive_energy_eV_per_atom": 6.46, "band_gap_eV": 4.53, "gap_is_direct": false, "least_direct_gap_eV": 4.56, "density_g_per_cm3": 5.79, "volume_Å3_per_atom": 17.9, "magnetic_order": "none", "formation_energy_with_spin_orbit_eV_per_atom": -3.218, "band_gap_with_spin_orbit_eV": 4.53, "least_direct_gap_with_spin_orbit_eV": 4.53, "dimensions_of_bonding": 3, "is_polar": true, "nearest_neighbours_Å": {"Hf–O": 2.09, "Ca–O": 2.22, "Rb–O": 2.73}, "neighbours": {"Rb1": "6 O (3 at 2.84 and 3 at 3.00 Å)", "Rb2": "4 O (1 at 2.73 and 3 at 2.84 Å) [RbO₄, with angles of 75 and 136°]", "Ca": "6 O (3 at 2.22 and 3 at 2.40 Å) [CaO₆ octahedron, angles 78 to 110°]", "Hf": "6 O (4 at 2.09, 1 at 2.15 and 1 at 2.17 Å) [HfO₆ octahedron, angles 79 to 101°]", "O1": "3 Hf at 2.17 Å and 1 Rb at 2.73 Å", "O2": "3 Hf at 2.15 Å", "O3": "2 Hf at 2.09 Å (104° apart), 1 Ca at 2.40 Å and 2 Rb at 2.84 and 3.00 Å", "O4": "2 Hf at 2.09 Å, 1 Ca at 2.22 Å and 1 Rb at 2.84 Å"}, "shortest_distances_of_other_pairs_Å": {"Hf–Hf": 3.24, "Ca–Hf": 3.28, "Rb–Ca": 3.37, "Rb–Rb": 3.79, "Rb–Hf": 3.87}, "lowest_mixture_of_other_formulas": [{"formula": "Rb4Hf5O12", "space_group": "P-3m1", "share_of_atoms": 0.5, "formation_energy_eV_per_atom": -3.192, "structure_is_by_analogy": true}, {"formula": "CaHfO3", "space_group": "Pnma", "share_of_atoms": 0.357, "formation_energy_eV_per_atom": -3.654, "structure_is_from": "the Materials Project"}, {"formula": "Rb2HfO3", "space_group": "Cmcm", "share_of_atoms": 0.143, "formation_energy_eV_per_atom": -2.698, "structure_is_by_analogy": true}], "energy_above_that_mixture_meV_per_atom": 66}, "structure": {"cell": {"a": 6.53, "c": 20.364}, "sites": [["Rb", "3a", 0, 0, 0], ["Rb", "3a", 0, 0, 0.3523], ["Ca", "3a", 0, 0, 0.5177], ["Hf", "9b", 0.1654, 0.8346, 0.8334], ["O", "3a", 0, 0, 0.2184], ["O", "3a", 0, 0, 0.7815], ["O", "9b", 0.1575, 0.8425, 0.1186], ["O", "9b", 0.1857, 0.8143, 0.5536]], "relaxed_in": "r²SCAN", "before_relaxation": {"source": "a calculated one from the Alexandria database", "space_group": "R3m", "cell": {"a": 6.562, "c": 20.542}, "sites": [["Rb", "3a", 0, 0, 0], ["Rb", "3a", 0, 0, 0.3526], ["Ca", "3a", 0, 0, 0.518], ["Hf", "9b", 0.1654, 0.8346, 0.8337], ["O", "3a", 0, 0, 0.2186], ["O", "3a", 0, 0, 0.7821], ["O", "9b", 0.157, 0.843, 0.1189], ["O", "9b", 0.1858, 0.8142, 0.5536]]}}, "notes_on_the_results": {"notes": ["Through its 6 O, Ca shares edges with 6 Hf. Through its 6 O, Hf shares edges with 2 Ca and 4 Hf. That count leaves out Rb.", "No moments survive from a start with parallel spins.", "The band gap is indirect, from a point near k = (0.14, 0.43, 1) to Γ. The least direct gap lies at Γ. Here k is in the reciprocal axes of the conventional cell."]}, "run_times": {"relaxation_and_ground_state": ["The learned potential PET-MAD, first guess at the structure, which DFT may not use (14 atoms): 10 s on 4 vCPUs (AMD EPYC).", "r²SCAN single point, 3 runs (14 atoms): from 9 s (25 k-points) to 32 s (196 k-points) on 4 vCPUs (Intel Xeon), summing to 70 s.", "r²SCAN relaxation (14 atoms, 50 k-points, 5 steps): 26 s on 4 vCPUs (Intel Xeon).", "r²SCAN single point with band energies, 2 runs (14 atoms, 50 k-points): 22 s (bands at 14 k-points) and 32 s (bands at 29 k-points) on 4 vCPUs (Intel Xeon).", "r²SCAN+SOC single point with band energies (14 atoms, 25 k-points, bands at 8 k-points): 15 s on 16 vCPUs (Intel Xeon).", "Together these used 15 vCPU-minutes."]}}